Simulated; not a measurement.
{"formula": "TaMn2", "space_group": "Fd-3m", "property": "plasma frequency and Fermi velocity", "method": {"name": "r²SCAN", "program": "The DFT code and BoltzTraP2 26.3.1", "known_error": "In our tests on 28 metals, its plasma frequencies missed the measured ones by 13% in the median and were mostly too high, most of all in the magnets Fe and FeSn, at 1.7 and 2.6 times the measured."}, "notes": ["BoltzTraP2 interpolated the bands from 129 irreducible k-points. The sums over the Fermi surface are at 300 K, without spin–orbit coupling, averaged over magnetic domains. The plasma frequency is Drude's, unscreened. All electrons are taken to have one mean free path λ, which isn't calculated. Correlations that make electrons heavier are left out.", "These are the figures of the magnetic order that is given, and can change much with that order.", "The remaining notes are on the crystal's structure and ground state.", "r²SCAN can give a metal moments that are too large, or that the real one lacks, and can choose the wrong order."], "caution": "The crystal's structure or ground state is in some doubt; see the notes after the results.", "structure": {"origin_choice": 2, "cell": {"a": 6.915}, "sites": [["Ta", "8a", 0.125, 0.125, 0.125], ["Mn", "16d", 0.5, 0.5, 0.5]], "relaxed_in": "r²SCAN", "starting_structure": "a calculated one from the Open Quantum Materials Database"}, "values": {"plasma_frequency_eV": 2.41, "rms_fermi_velocity_1e5_m_per_s": 1.9, "resistivity_times_mean_free_path_1e-16_ohm_m2": 16.7}, "ground_state": {"method": "r²SCAN", "program": "dft", "energy_above_hull_meV_per_atom": 42, "magnetic_order": "antiferromagnetic"}, "notes_on_the_results": {"notes": ["On their own k-mesh, these sums have 0.85 states per eV and atom at the Fermi level.", "The remaining notes are on the crystal's structure and ground state.", "The crystal lies 42 meV per atom above another structure of this formula, one from the Materials Project in space group P6_3/mmc.", "In its magnetic order, a distortion strains the crystal by up to 1.2% and shifts atoms by up to 0.04 Å, which is averaged out in the structure that is given."]}, "run_times": {"this_property": ["r²SCAN single point with band energies, 3 runs (12 atoms, 490 k-points, spin-polarised): from 22 s (bands at 60 k-points) to 60 s (bands at 320 k-points) on 16 vCPUs (AMD EPYC), summing to 1.8 min.", "BoltzTraP2, band interpolation and Boltzmann transport, 2 runs (12 atoms): 5 s (16 bands, 60 irreducible k-points) and 6 s (18 bands, 129 irreducible k-points) on 4 vCPUs (Intel Xeon).", "Together these used 30 vCPU-minutes."]}}